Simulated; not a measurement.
{"material": "PtGe on 6H-SiC(0001)", "family": "contacts to silicon carbide", "design": {"semiconductor": "6H-SiC", "face": "(0001)", "contact": "PtGe"}, "name": "PtGe on 6H-SiC(0001)", "semiconductor": "6H-SiC", "semiconductor_face": "(0001)", "contact": "PtGe", "contact_structure": "MnP type", "contact_space_group": "Pnma", "spin": "none, so any magnetic order is left out", "terminating_element": null, "segregated_element": null, "method": "Periodic cells of alternating semiconductor and contact, each with two interfaces and its own orientation of the contact, which takes the strain. The learned potential PET-MAD chose each cell's endings and arrangement. Our DFT code then relaxed all but the semiconductor's middle in r²SCAN (PAW, 480 eV). A barrier joins r²SCAN's Fermi level to the bulk's HSE06 band edges through the electrostatic potential in that middle, with spin–orbit coupling in the valence edge. It is the named face's, and the interface energy is the mean of that face's and the opposite one's. The interface energy is against the bulk semiconductor and the strained contact, whose strain energy is the learned potential's, at the chemical potentials given, which are in the middle of any range that is left free, and against the pure element for any added atoms. That with no reservoir has each cell at the potentials that favour it least, of those that the two crystals allow. A relaxation has settled once its forces are under 0.12 eV/Å and the next step promises under 0.03 eV, or once they are under 0.35 eV/Å and two steps have gained under 0.03 eV.", "check_against_measurements": {"summary": "This method failed its comparison with measurements on such contacts. Against 8 published barriers of cleanly laid or reacted contacts on bare 6H-SiC, it was 0.39 eV off (root mean square), and 0.18 eV too high on average. Seven more, on oxygen-covered 3C-SiC, were 0.71 eV too low. Over all 15, the difference between two contacts was 0.51 eV off, which is worse than the 0.41 eV of predicting none, and had the right sign in only 12 of 23 pairs that differ by 0.2 eV or more. Most compounds, and interface energies, are unchecked. The calculated gaps are 0.11 to 0.14 eV under the measured ones in Hara's thesis (Kyoto University). So these values are this method's, and aren't known to be a real contact's.", "properties": {}}, "notes": ["on this polar face the barrier is rough, as the potential's slope in the semiconductor's middle is followed in a straight line to the face", "every interface is clean and at 0 K; the search lets the outer 3 to 4 Å of each crystal mix, which for a reactive metal can take up most or all of the contact, as that may be only 11 Å thick", "the search is short and can miss the lowest arrangement, and the barriers have no image lowering or band bending", "the k-mesh is shifted to leave out the zone's centre, so states at a band's very edge aren't sampled; a negative barrier means that the Fermi level lies in the band, and its size is rough", "VASP supplied the band edges' small steps from the k-mesh to the true extrema, and the spin–orbit shift", "the search could add or remove outer atoms, so the element that meets the contact needn't be the one that usually ends this face"], "electron_barrier_eV": 1.26, "hole_barrier_eV": 1.65, "hse06_band_gap_eV": 2.91, "interface_energy_J_per_m2": 1.29, "interface_energy_with_no_reservoir_J_per_m2": 2.03, "values_are": "means over the cells", "cells_without_a_result": 0, "barrier_standard_error_eV": 0.19, "barrier_standard_error_is": "from the 0.27 eV by which such a contact's cells usually scatter", "chemical_potentials_against_the_elements_eV": {"Si": -0.36, "C": -0.36, "Pt": -0.47, "Ge": -0.47}, "cells": [{"contact_face": "(100)", "contact_strains_percent": [0.5, -4.3], "area_angstrom2": 65.6, "formula": "C63Ge24Pt30Si72", "electron_barrier_eV": 1.11, "hole_barrier_eV": 1.8, "interface_energy_J_per_m2": 1.2, "rough_electron_barrier_at_the_opposite_face_eV": 1.03, "k_mesh": [4, 4, 1], "largest_force_eV_per_angstrom": 0.147, "relaxation_settled": true, "thickest_mixed_layer_angstrom": 0.0, "contact_atoms": 54, "contact_atoms_over_3.6_angstrom_from_the_semiconductors": 36, "structure_from_the_learned_potential": {"lattice_angstrom": [[6.153, 0.0, 0.0], [0.0, 10.658, 0.0], [1.018, -1.196, 35.895]], "species": ["Pt", "Pt", "Pt", "Pt", "Pt", "Pt", "Ge", "Ge", "Ge", "Ge", "Ge", "Ge", "Pt", "Pt", "Pt", "Pt", "Pt", "Pt", "Si", "Si", "Si", "Si", "Si", "Si", "Si", "Si", "C", "C", "C", "C", "C", "C", "C", "C", "Si", "Si", "Si", "Si", "Si", "Si", "Si", "Si", "C", "C", "C", "C", "C", "C", "C", "C", "Si", "Si", "Si", "Si", "Si", "Si", "Si", "Si", "C", "C", "C", "C", "C", "C", "C", "C", "Si", "Si", "Si", "Si", "Si", "Si", "Si", "Si", "C", "C", "C", "C", "C", "C", "C", "C", "Si", "Si", "Si", "Si", "Si", "Si", "Si", "Si", "C", "C", "C", "C", "C", "C", "C", "C", "Si", "Si", "Si", "Si", "Si", "Si", "Si", "Si", "C", "C", "C", "C", "C", "C", "C", "C", "Si", "Si", "Si", "Si", "Si", "Si", "Si", "Si", "C", "C", "C", "C", "C", "C", "C", "C", "Si", "Si", "Si", "Si", "Si", "Si", "Si", "Si", "C", "C", "C", "C", "C", "C", "C", "Si", "Si", "Si", "Si", "Si", "Si", "Si", "Si", "Pt", "Pt", "Pt", "Pt", "Pt", "Pt", "Ge", "Ge", "Ge", "Ge", "Ge", "Ge", "Pt", "Pt", "Pt", "Pt", "Pt", "Pt", "Ge", "Ge", "Ge", "Ge", "Ge", "Ge", "Pt", "Pt", "Pt", "Pt", "Pt", "Pt", "Ge", "Ge", "Ge", "Ge", "Ge", "Ge"], "cartesian_positions_angstrom": [[5.985, 0.028, -14.657], [2.202, 1.91, -14.609], [2.186, 5.351, -14.524], [5.942, 7.067, -14.508], [5.936, 3.711, -14.446], [2.149, 8.796, -14.377], [3.581, 7.037, -13.366], [3.596, 3.566, -13.34], [3.098, 0.088, -13.166], [0.362, 1.832, -12.878], [0.419, 8.656, -12.561], [0.64, 5.227, -12.538], [5.186, 10.611, -11.908], [5.093, 6.706, -11.402], [3.078, 8.8, -11.163], [4.608, 2.674, -11.138], [2.849, 4.985, -11.131], [1.66, 0.625, -11.042], [5.017, 4.636, -9.854], [2.574, 6.954, -9.818], [4.952, 9.434, -9.824], [0.194, 1.949, -9.754], [2.827, 2.138, -9.762], [1.351, 9.476, -9.648], [1.282, 4.192, -9.618], [0.236, 7.298, -9.59], [4.645, 4.478, -7.937], [3.039, 7.081, -7.928], [4.632, 9.756, -7.953], [3.068, 1.816, -7.905], [0.012, 1.769, -7.88], [1.554, 9.746, -7.824], [1.525, 4.441, -7.781], [6.139, 7.103, -7.763], [3.098, 0.011, -7.31], [4.623, 2.691, -7.29], [3.087, 5.322, -7.268], [4.578, 7.978, -7.26], [0.0, 10.648, -7.252], [1.537, 2.664, -7.187], [-0.005, 5.332, -7.18], [1.543, 7.975, -7.173], [-0.005, -0.003, -5.359], [3.086, 0.006, -5.389], [1.538, 2.655, -5.319], [-0.006, 5.329, -5.31], [4.617, 2.672, -5.379], [3.084, 5.328, -5.359], [1.542, 7.989, -5.31], [4.593, 7.996, -5.358], [4.61, 9.77, -4.726], [1.544, 9.776, -4.723], [6.147, 1.774, -4.718], [4.612, 4.439, -4.713], [3.086, 1.774, -4.724], [1.542, 4.442, -4.711], [6.142, 7.11, -4.709], [3.077, 7.098, -4.708], [4.615, 9.77, -2.831], [1.538, 9.77, -2.831], [6.153, 1.776, -2.831], [4.615, 4.441, -2.831], [3.077, 1.776, -2.831], [1.538, 4.441, -2.831], [6.153, 7.105, -2.831], [3.077, 7.105, -2.831], [3.077, 8.882, -2.204], [6.153, 8.882, -2.204], [4.615, 0.888, -2.204], [3.077, 3.553, -2.204], [1.538, 0.888, -2.204], [6.153, 3.553, -2.204], [4.615, 6.217, -2.204], [1.538, 6.217, -2.204], [3.077, 8.882, -0.317], [6.153, 8.882, -0.317], [4.615, 0.888, -0.317], [3.077, 3.553, -0.317], [1.538, 0.888, -0.317], [6.153, 3.553, -0.317], [4.615, 6.217, -0.317], [1.538, 6.217, -0.317], [0.0, 0.0, 0.314], [3.077, 0.0, 0.314], [1.538, 2.664, 0.314], [0.0, 5.329, 0.314], [4.615, 2.664, 0.314], [3.077, 5.329, 0.314], [1.538, 7.993, 0.314], [4.615, 7.993, 0.314], [0.0, 0.0, 2.206], [3.077, 0.0, 2.206], [1.538, 2.664, 2.206], [0.0, 5.329, 2.206], [4.615, 2.664, 2.206], [3.077, 5.329, 2.206], [1.538, 7.993, 2.206], [4.615, 7.993, 2.206], [3.077, 8.882, 2.831], [6.153, 8.882, 2.831], [4.615, 0.888, 2.831], [3.077, 3.553, 2.831], [1.538, 0.888, 2.831], [6.153, 3.553, 2.831], [4.615, 6.217, 2.831], [1.538, 6.217, 2.831], [3.08, 8.887, 4.717], [6.154, 8.874, 4.722], [4.621, 0.894, 4.722], [3.065, 3.553, 4.722], [1.542, 0.884, 4.716], [6.149, 3.558, 4.716], [4.615, 6.22, 4.719], [1.541, 6.216, 4.728], [4.62, 9.773, 5.344], [1.537, 9.764, 5.347], [6.168, 1.783, 5.343], [4.606, 4.444, 5.33], [3.075, 1.774, 5.349], [1.526, 4.442, 5.359], [6.155, 7.096, 5.357], [3.08, 7.115, 5.35], [4.626, 9.778, 7.228], [1.53, 9.756, 7.234], [0.036, 1.802, 7.229], [3.087, 7.125, 7.238], [3.081, 1.765, 7.238], [0.003, 7.085, 7.259], [4.575, 4.436, 7.204], [1.518, 4.446, 7.268], [6.098, 5.3, 7.886], [6.161, 0.03, 7.844], [3.073, 10.636, 7.854], [4.628, 2.658, 7.826], [4.642, 8.007, 7.878], [1.539, 7.979, 7.888], [3.053, 5.354, 7.856], [1.576, 2.682, 7.92], [4.673, 2.677, 9.691], [6.166, 0.102, 9.719], [4.688, 8.048, 9.751], [3.069, 10.612, 9.748], [3.117, 5.407, 9.723], [1.584, 7.998, 9.784], [1.668, 2.686, 9.854], [1.467, 9.782, 10.375], [3.21, 1.7, 10.415], [4.681, 9.841, 10.446], [3.172, 7.169, 10.425], [0.061, 1.876, 10.44], [4.636, 4.452, 10.294], [0.044, 7.452, 10.74], [1.979, 4.328, 10.773], [6.234, 5.325, 11.77], [6.202, 9.233, 12.404], [3.848, 0.596, 12.537], [3.706, 4.131, 12.594], [3.807, 7.358, 12.719], [6.125, 2.403, 12.733], [2.425, 9.338, 13.262], [2.061, 5.819, 13.338], [2.317, 2.296, 13.424], [5.598, 0.559, 14.302], [5.543, 4.247, 14.354], [5.576, 7.702, 14.425], [0.891, 9.5, 15.338], [3.224, 0.61, 15.414], [0.81, 5.955, 15.482], [3.175, 4.178, 15.468], [3.194, 7.735, 15.538], [0.784, 2.396, 15.528], [4.572, 5.943, 16.568], [4.618, 9.493, 16.515], [4.576, 2.378, 16.504], [1.516, 7.722, 17.34], [1.52, 0.566, 17.252], [1.482, 4.151, 17.313], [0.116, 5.938, 18.434], [0.112, 9.481, 18.371], [0.111, 2.327, 18.43], [3.924, 7.682, 18.48], [3.891, 0.588, 18.363], [3.875, 4.141, 18.37], [2.48, 5.916, 19.516], [2.533, 9.46, 19.507], [2.468, 2.383, 19.463], [5.519, 7.702, 20.416], [5.564, 0.615, 20.305], [5.52, 4.154, 20.25]]}, "structure_relaxed_in_r2scan": {"lattice_angstrom": [[6.153, 0.0, 0.0], [0.0, 10.658, 0.0], [1.041, -1.146, 35.924]], "species": ["Pt", "Pt", "Pt", "Pt", "Pt", "Pt", "Ge", "Ge", "Ge", "Ge", "Ge", "Ge", "Pt", "Pt", "Pt", "Pt", "Pt", "Pt", "Si", "Si", "Si", "Si", "Si", "Si", "Si", "Si", "C", "C", "C", "C", "C", "C", "C", "C", "Si", "Si", "Si", "Si", "Si", "Si", "Si", "Si", "C", "C", "C", "C", "C", "C", "C", "C", "Si", "Si", "Si", "Si", "Si", "Si", "Si", "Si", "C", "C", "C", "C", "C", "C", "C", "C", "Si", "Si", "Si", "Si", "Si", "Si", "Si", "Si", "C", "C", "C", "C", "C", "C", "C", "C", "Si", "Si", "Si", "Si", "Si", "Si", "Si", "Si", "C", "C", "C", "C", "C", "C", "C", "C", "Si", "Si", "Si", "Si", "Si", "Si", "Si", "Si", "C", "C", "C", "C", "C", "C", "C", "C", "Si", "Si", "Si", "Si", "Si", "Si", "Si", "Si", "C", "C", "C", "C", "C", "C", "C", "C", "Si", "Si", "Si", "Si", "Si", "Si", "Si", "Si", "C", "C", "C", "C", "C", "C", "C", "Si", "Si", "Si", "Si", "Si", "Si", "Si", "Si", "Pt", "Pt", "Pt", "Pt", "Pt", "Pt", "Ge", "Ge", "Ge", "Ge", "Ge", "Ge", "Pt", "Pt", "Pt", "Pt", "Pt", "Pt", "Ge", "Ge", "Ge", "Ge", "Ge", "Ge", "Pt", "Pt", "Pt", "Pt", "Pt", "Pt", "Ge", "Ge", "Ge", "Ge", "Ge", "Ge"], "cartesian_positions_angstrom": [[5.916, -0.034, -14.661], [2.161, 1.806, -14.642], [2.143, 5.289, -14.523], [5.895, 7.013, -14.548], [5.905, 3.648, -14.456], [2.121, 8.747, -14.442], [3.53, 6.975, -13.38], [3.528, 3.475, -13.369], [3.138, 0.021, -13.209], [0.338, 1.774, -12.903], [0.42, 8.66, -12.637], [0.635, 5.197, -12.557], [5.18, 10.572, -11.895], [5.133, 6.742, -11.497], [3.094, 8.81, -11.153], [4.604, 2.707, -11.16], [2.906, 5.051, -11.115], [1.627, 0.658, -11.022], [5.032, 4.658, -9.845], [2.55, 6.985, -9.79], [4.97, 9.406, -9.831], [0.206, 2.016, -9.748], [2.844, 2.132, -9.772], [1.368, 9.494, -9.667], [1.316, 4.239, -9.62], [0.21, 7.25, -9.602], [4.655, 4.484, -7.93], [3.035, 7.089, -7.916], [4.642, 9.749, -7.96], [3.075, 1.821, -7.916], [0.017, 1.777, -7.879], [1.552, 9.737, -7.834], [1.538, 4.448, -7.77], [6.13, 7.106, -7.762], [3.1, 0.009, -7.332], [4.629, 2.697, -7.292], [3.094, 5.329, -7.26], [4.575, 7.982, -7.254], [0.006, 10.654, -7.261], [1.544, 2.673, -7.19], [0.004, 5.338, -7.18], [1.537, 7.977, -7.169], [-0.002, 0.001, -5.362], [3.09, 0.011, -5.397], [1.542, 2.659, -5.32], [-0.002, 5.332, -5.308], [4.62, 2.678, -5.376], [3.09, 5.334, -5.352], [1.54, 7.993, -5.306], [4.595, 8.002, -5.352], [4.61, 9.774, -4.729], [1.548, 9.781, -4.728], [6.149, 1.777, -4.722], [4.615, 4.443, -4.712], [3.089, 1.776, -4.728], [1.547, 4.445, -4.713], [6.141, 7.111, -4.709], [3.078, 7.102, -4.707], [4.615, 9.77, -2.831], [1.538, 9.77, -2.831], [6.153, 1.776, -2.831], [4.615, 4.441, -2.831], [3.077, 1.776, -2.831], [1.538, 4.441, -2.831], [6.153, 7.105, -2.831], [3.077, 7.105, -2.831], [3.077, 8.882, -2.204], [6.153, 8.882, -2.204], [4.615, 0.888, -2.204], [3.077, 3.553, -2.204], [1.538, 0.888, -2.204], [6.153, 3.553, -2.204], [4.615, 6.217, -2.204], [1.538, 6.217, -2.204], [3.077, 8.882, -0.317], [6.153, 8.882, -0.317], [4.615, 0.888, -0.317], [3.077, 3.553, -0.317], [1.538, 0.888, -0.317], [6.153, 3.553, -0.317], [4.615, 6.217, -0.317], [1.538, 6.217, -0.317], [0.0, 0.0, 0.314], [3.077, 0.0, 0.314], [1.538, 2.664, 0.314], [0.0, 5.329, 0.314], [4.615, 2.664, 0.314], [3.077, 5.329, 0.314], [1.538, 7.993, 0.314], [4.615, 7.993, 0.314], [0.0, 0.0, 2.206], [3.077, 0.0, 2.206], [1.538, 2.664, 2.206], [0.0, 5.329, 2.206], [4.615, 2.664, 2.206], [3.077, 5.329, 2.206], [1.538, 7.993, 2.206], [4.615, 7.993, 2.206], [3.077, 8.882, 2.831], [6.153, 8.882, 2.831], [4.615, 0.888, 2.831], [3.077, 3.553, 2.831], [1.538, 0.888, 2.831], [6.153, 3.553, 2.831], [4.615, 6.217, 2.831], [1.538, 6.217, 2.831], [3.079, 8.889, 4.713], [6.154, 8.884, 4.715], [4.624, 0.9, 4.72], [3.076, 3.553, 4.726], [1.543, 0.891, 4.716], [6.155, 3.564, 4.719], [4.617, 6.223, 4.719], [1.544, 6.221, 4.725], [4.617, 9.782, 5.344], [1.539, 9.772, 5.346], [6.169, 1.79, 5.352], [4.612, 4.449, 5.335], [3.079, 1.773, 5.359], [1.54, 4.445, 5.347], [6.158, 7.112, 5.338], [3.083, 7.121, 5.352], [4.625, 9.792, 7.219], [1.527, 9.767, 7.223], [0.035, 1.815, 7.232], [3.094, 7.129, 7.231], [3.088, 1.775, 7.246], [0.01, 7.114, 7.25], [4.595, 4.448, 7.24], [1.547, 4.448, 7.269], [6.141, 5.332, 7.73], [6.159, 0.042, 7.851], [3.067, 10.639, 7.863], [4.632, 2.659, 7.866], [4.635, 8.032, 7.873], [1.556, 7.999, 7.892], [3.069, 5.372, 7.89], [1.582, 2.676, 7.94], [4.659, 2.671, 9.722], [6.158, 0.107, 9.715], [4.679, 8.065, 9.73], [3.048, 10.594, 9.752], [3.105, 5.407, 9.741], [1.581, 7.994, 9.767], [1.663, 2.678, 9.86], [1.444, 9.769, 10.388], [3.198, 1.669, 10.436], [4.675, 9.852, 10.46], [3.172, 7.177, 10.413], [0.054, 1.862, 10.447], [4.491, 4.372, 10.479], [0.03, 7.467, 10.717], [1.937, 4.326, 10.778], [6.207, 5.346, 11.732], [6.221, 9.197, 12.407], [3.881, 0.57, 12.557], [3.673, 4.101, 12.703], [3.802, 7.381, 12.701], [6.143, 2.356, 12.746], [2.423, 9.342, 13.293], [2.046, 5.856, 13.261], [2.318, 2.225, 13.457], [5.606, 0.509, 14.306], [5.545, 4.195, 14.366], [5.572, 7.673, 14.406], [0.882, 9.462, 15.354], [3.223, 0.558, 15.462], [0.826, 5.916, 15.419], [3.188, 4.123, 15.53], [3.214, 7.737, 15.523], [0.754, 2.342, 15.551], [4.563, 5.932, 16.534], [4.645, 9.453, 16.537], [4.568, 2.331, 16.526], [1.506, 7.687, 17.294], [1.498, 0.514, 17.263], [1.455, 4.128, 17.295], [0.087, 5.912, 18.39], [0.098, 9.428, 18.414], [0.101, 2.294, 18.422], [3.888, 7.644, 18.488], [3.869, 0.535, 18.394], [3.86, 4.104, 18.389], [2.45, 5.872, 19.51], [2.501, 9.414, 19.528], [2.445, 2.361, 19.485], [5.511, 7.679, 20.376], [5.558, 0.62, 20.304], [5.508, 4.145, 20.254]]}}, {"contact_face": "(001)", "contact_strains_percent": [6.6, -4.3], "area_angstrom2": 65.6, "formula": "C64Ge24Pt31Si72", "electron_barrier_eV": 1.42, "hole_barrier_eV": 1.49, "interface_energy_J_per_m2": 1.37, "rough_electron_barrier_at_the_opposite_face_eV": 0.76, "k_mesh": [4, 4, 1], "largest_force_eV_per_angstrom": 0.109, "relaxation_settled": true, "thickest_mixed_layer_angstrom": 0.0, "contact_atoms": 55, "contact_atoms_over_3.6_angstrom_from_the_semiconductors": 36, "structure_from_the_learned_potential": {"lattice_angstrom": [[6.153, 0.0, 0.0], [0.0, 10.658, 0.0], [1.987, -4.276, 36.32]], "species": ["Pt", "Pt", "Pt", "Ge", "Ge", "Ge", "Ge", "Ge", "Ge", "Pt", "Pt", "Pt", "Pt", "Pt", "Pt", "Si", "Si", "Si", "Si", "Si", "Si", "Si", "Si", "C", "C", "C", "C", "C", "C", "C", "C", "Si", "Si", "Si", "Si", "Si", "Si", "Si", "Si", "C", "C", "C", "C", "C", "C", "C", "C", "Si", "Si", "Si", "Si", "Si", "Si", "Si", "Si", "C", "C", "C", "C", "C", "C", "C", "C", "Si", "Si", "Si", "Si", "Si", "Si", "Si", "Si", "C", "C", "C", "C", "C", "C", "C", "C", "Si", "Si", "Si", "Si", "Si", "Si", "Si", "Si", "C", "C", "C", "C", "C", "C", "C", "C", "Si", "Si", "Si", "Si", "Si", "Si", "Si", "Si", "C", "C", "C", "C", "C", "C", "C", "C", "Si", "Si", "Si", "Si", "Si", "Si", "Si", "Si", "C", "C", "C", "C", "C", "C", "C", "C", "Si", "Si", "Si", "Si", "Si", "Si", "Si", "Si", "C", "C", "C", "C", "C", "C", "C", "C", "Si", "Si", "Si", "Si", "Si", "Si", "Si", "Si", "Pt", "Pt", "Pt", "Pt", "Pt", "Pt", "Pt", "Ge", "Ge", "Ge", "Ge", "Ge", "Ge", "Pt", "Pt", "Pt", "Pt", "Pt", "Pt", "Ge", "Ge", "Ge", "Ge", "Ge", "Ge", "Pt", "Pt", "Pt", "Pt", "Pt", "Pt", "Ge", "Ge", "Ge", "Ge", "Ge", "Ge", "Pt", "Pt", "Pt"], "cartesian_positions_angstrom": [[0.075, 9.044, -14.138], [0.191, 5.058, -14.149], [0.197, 1.802, -14.033], [1.515, 7.11, -13.391], [2.045, 3.524, -13.498], [1.968, 10.577, -13.414], [4.305, 5.297, -12.808], [4.306, 8.749, -12.611], [4.358, 1.732, -12.505], [0.126, 10.616, -11.366], [6.002, 3.481, -11.28], [3.156, 3.644, -11.208], [3.221, 10.581, -11.151], [1.382, 6.131, -11.096], [4.524, 6.882, -10.958], [4.836, 9.471, -9.819], [0.399, 1.726, -9.798], [4.652, 4.73, -9.78], [1.588, 9.509, -9.75], [1.474, 4.255, -9.724], [2.737, 1.779, -9.74], [2.72, 7.387, -9.662], [0.148, 7.445, -9.616], [6.142, 1.762, -7.922], [4.64, 9.73, -7.92], [4.625, 4.477, -7.914], [3.089, 1.784, -7.879], [1.523, 4.403, -7.864], [1.545, 9.791, -7.866], [3.023, 7.115, -7.822], [0.015, 7.116, -7.79], [4.622, 2.672, -7.299], [3.103, 10.656, -7.276], [3.062, 5.328, -7.253], [-0.0, -0.003, -7.256], [0.006, 5.334, -7.226], [1.533, 2.632, -7.221], [4.599, 7.982, -7.213], [1.528, 8.026, -7.148], [-0.004, -0.0, -5.361], [3.088, -0.002, -5.37], [1.535, 2.655, -5.342], [0.001, 5.326, -5.342], [4.619, 2.671, -5.384], [3.072, 5.324, -5.359], [1.534, 8.005, -5.295], [4.605, 7.991, -5.334], [4.615, 9.771, -4.716], [1.542, 9.784, -4.71], [6.147, 1.775, -4.721], [4.613, 4.436, -4.722], [3.085, 1.775, -4.728], [1.538, 4.434, -4.714], [6.148, 7.106, -4.702], [3.073, 7.102, -4.704], [4.615, 9.77, -2.831], [1.538, 9.77, -2.831], [6.153, 1.776, -2.831], [4.615, 4.441, -2.831], [3.077, 1.776, -2.831], [1.538, 4.441, -2.831], [6.153, 7.105, -2.831], [3.077, 7.105, -2.831], [3.077, 8.882, -2.204], [6.153, 8.882, -2.204], [4.615, 0.888, -2.204], [3.077, 3.553, -2.204], [1.538, 0.888, -2.204], [6.153, 3.553, -2.204], [4.615, 6.217, -2.204], [1.538, 6.217, -2.204], [3.077, 8.882, -0.317], [6.153, 8.882, -0.317], [4.615, 0.888, -0.317], [3.077, 3.553, -0.317], [1.538, 0.888, -0.317], [6.153, 3.553, -0.317], [4.615, 6.217, -0.317], [1.538, 6.217, -0.317], [0.0, 0.0, 0.314], [3.077, 0.0, 0.314], [1.538, 2.664, 0.314], [0.0, 5.329, 0.314], [4.615, 2.664, 0.314], [3.077, 5.329, 0.314], [1.538, 7.993, 0.314], [4.615, 7.993, 0.314], [0.0, 0.0, 2.206], [3.077, 0.0, 2.206], [1.538, 2.664, 2.206], [0.0, 5.329, 2.206], [4.615, 2.664, 2.206], [3.077, 5.329, 2.206], [1.538, 7.993, 2.206], [4.615, 7.993, 2.206], [3.077, 8.882, 2.831], [6.153, 8.882, 2.831], [4.615, 0.888, 2.831], [3.077, 3.553, 2.831], [1.538, 0.888, 2.831], [6.153, 3.553, 2.831], [4.615, 6.217, 2.831], [1.538, 6.217, 2.831], [3.077, 8.879, 4.726], [6.154, 8.89, 4.724], [4.613, 0.884, 4.716], [3.079, 3.55, 4.712], [1.539, 0.885, 4.718], [6.156, 3.552, 4.714], [4.613, 6.222, 4.724], [1.535, 6.224, 4.721], [4.611, 9.768, 5.357], [1.544, 9.769, 5.358], [6.15, 1.772, 5.335], [4.616, 4.442, 5.338], [3.078, 1.772, 5.341], [1.544, 4.444, 5.334], [6.15, 7.118, 5.352], [3.072, 7.105, 5.363], [1.55, 4.445, 7.213], [6.147, 1.765, 7.215], [4.625, 4.441, 7.22], [3.076, 1.776, 7.229], [6.144, 7.13, 7.243], [4.609, 9.767, 7.254], [1.553, 9.77, 7.258], [3.063, 7.097, 7.269], [1.526, 2.667, 7.818], [0.014, 5.345, 7.822], [4.618, 2.664, 7.841], [0.003, 10.648, 7.862], [3.089, 5.309, 7.877], [3.086, 0.012, 7.898], [4.594, 7.994, 7.899], [1.529, 7.998, 7.905], [0.034, 5.369, 9.676], [1.491, 2.665, 9.689], [4.622, 2.664, 9.737], [0.011, 10.633, 9.742], [3.11, 5.263, 9.806], [4.55, 7.988, 9.816], [3.106, 0.046, 9.839], [1.506, 7.999, 9.842], [3.046, 1.878, 10.376], [6.141, 1.748, 10.375], [4.741, 4.42, 10.378], [1.55, 9.8, 10.44], [1.498, 4.416, 10.427], [3.024, 7.033, 10.441], [6.098, 7.091, 10.46], [4.65, 9.771, 10.478], [6.06, 4.345, 12.446], [2.249, 2.867, 12.488], [2.11, 6.256, 12.583], [5.995, 1.57, 12.676], [5.494, 6.992, 12.743], [1.832, 10.188, 12.8], [5.036, 9.672, 12.807], [3.776, 4.602, 13.232], [3.66, 1.128, 13.348], [3.127, 8.205, 13.574], [0.839, 2.851, 14.704], [0.776, 6.363, 14.754], [0.58, 9.855, 14.875], [4.96, 8.1, 15.405], [5.082, 4.623, 15.365], [5.057, 1.12, 15.42], [1.954, 4.587, 16.212], [1.982, 8.132, 16.106], [1.91, 0.958, 16.146], [3.817, 2.852, 16.728], [3.838, 6.309, 16.779], [3.858, 9.952, 16.748], [0.047, 4.593, 17.732], [0.013, 8.112, 17.737], [0.043, 1.067, 17.765], [1.949, 2.765, 18.509], [1.959, 6.421, 18.493], [1.981, 9.819, 18.478], [5.001, 2.874, 19.026], [5.049, 6.295, 19.136], [5.074, 9.945, 19.101], [3.116, 4.6, 19.804], [3.182, 8.12, 19.872], [3.123, 0.975, 19.772], [0.858, 2.797, 20.87], [0.79, 6.418, 20.815], [0.786, 9.842, 20.786], [4.998, 4.35, 21.515], [5.128, 8.092, 21.436], [5.012, 1.243, 21.387]]}, "structure_relaxed_in_r2scan": {"lattice_angstrom": [[6.153, 0.0, 0.0], [0.0, 10.658, 0.0], [2.033, -4.155, 36.348]], "species": ["Pt", "Pt", "Pt", "Ge", "Ge", "Ge", "Ge", "Ge", "Ge", "Pt", "Pt", "Pt", "Pt", "Pt", "Pt", "Si", "Si", "Si", "Si", "Si", "Si", "Si", "Si", "C", "C", "C", "C", "C", "C", "C", "C", "Si", "Si", "Si", "Si", "Si", "Si", "Si", "Si", "C", "C", "C", "C", "C", "C", "C", "C", "Si", "Si", "Si", "Si", "Si", "Si", "Si", "Si", "C", "C", "C", "C", "C", "C", "C", "C", "Si", "Si", "Si", "Si", "Si", "Si", "Si", "Si", "C", "C", "C", "C", "C", "C", "C", "C", "Si", "Si", "Si", "Si", "Si", "Si", "Si", "Si", "C", "C", "C", "C", "C", "C", "C", "C", "Si", "Si", "Si", "Si", "Si", "Si", "Si", "Si", "C", "C", "C", "C", "C", "C", "C", "C", "Si", "Si", "Si", "Si", "Si", "Si", "Si", "Si", "C", "C", "C", "C", "C", "C", "C", "C", "Si", "Si", "Si", "Si", "Si", "Si", "Si", "Si", "C", "C", "C", "C", "C", "C", "C", "C", "Si", "Si", "Si", "Si", "Si", "Si", "Si", "Si", "Pt", "Pt", "Pt", "Pt", "Pt", "Pt", "Pt", "Ge", "Ge", "Ge", "Ge", "Ge", "Ge", "Pt", "Pt", "Pt", "Pt", "Pt", "Pt", "Ge", "Ge", "Ge", "Ge", "Ge", "Ge", "Pt", "Pt", "Pt", "Pt", "Pt", "Pt", "Ge", "Ge", "Ge", "Ge", "Ge", "Ge", "Pt", "Pt", "Pt"], "cartesian_positions_angstrom": [[0.065, 8.916, -14.145], [0.16, 4.982, -14.156], [0.115, 1.67, -14.028], [1.573, 7.032, -13.458], [1.97, 3.4, -13.488], [1.956, 10.482, -13.396], [4.263, 5.096, -12.879], [4.334, 8.558, -12.624], [4.284, 1.587, -12.541], [0.192, 10.623, -11.371], [6.065, 3.394, -11.278], [3.145, 3.486, -11.204], [3.278, 10.377, -11.115], [1.392, 6.188, -11.124], [4.439, 6.62, -10.992], [4.952, 9.56, -9.738], [0.422, 1.692, -9.757], [4.639, 4.554, -9.784], [1.561, 9.498, -9.736], [1.495, 4.327, -9.77], [2.755, 1.647, -9.724], [2.715, 7.387, -9.695], [0.01, 7.409, -9.683], [6.156, 1.749, -7.892], [4.673, 9.755, -7.874], [4.619, 4.439, -7.911], [3.092, 1.761, -7.864], [1.528, 4.395, -7.894], [1.549, 9.777, -7.852], [3.018, 7.127, -7.849], [-0.008, 7.102, -7.825], [4.626, 2.646, -7.285], [3.11, 10.65, -7.262], [3.06, 5.325, -7.276], [0.024, 0.002, -7.214], [0.002, 5.318, -7.252], [1.545, 2.63, -7.226], [4.601, 7.985, -7.22], [1.51, 8.008, -7.168], [0.009, 0.006, -5.33], [3.086, -0.005, -5.358], [1.543, 2.661, -5.341], [0.003, 5.328, -5.357], [4.622, 2.669, -5.371], [3.074, 5.326, -5.368], [1.53, 7.998, -5.305], [4.603, 7.993, -5.335], [4.618, 9.771, -4.714], [1.546, 9.775, -4.707], [6.154, 1.782, -4.716], [4.617, 4.436, -4.728], [3.088, 1.773, -4.725], [1.538, 4.435, -4.721], [6.144, 7.1, -4.71], [3.072, 7.099, -4.712], [4.615, 9.77, -2.831], [1.538, 9.77, -2.831], [6.153, 1.776, -2.831], [4.615, 4.441, -2.831], [3.077, 1.776, -2.831], [1.538, 4.441, -2.831], [6.153, 7.105, -2.831], [3.077, 7.105, -2.831], [3.077, 8.882, -2.204], [6.153, 8.882, -2.204], [4.615, 0.888, -2.204], [3.077, 3.553, -2.204], [1.538, 0.888, -2.204], [6.153, 3.553, -2.204], [4.615, 6.217, -2.204], [1.538, 6.217, -2.204], [3.077, 8.882, -0.317], [6.153, 8.882, -0.317], [4.615, 0.888, -0.317], [3.077, 3.553, -0.317], [1.538, 0.888, -0.317], [6.153, 3.553, -0.317], [4.615, 6.217, -0.317], [1.538, 6.217, -0.317], [0.0, 0.0, 0.314], [3.077, 0.0, 0.314], [1.538, 2.664, 0.314], [0.0, 5.329, 0.314], [4.615, 2.664, 0.314], [3.077, 5.329, 0.314], [1.538, 7.993, 0.314], [4.615, 7.993, 0.314], [0.0, 0.0, 2.206], [3.077, 0.0, 2.206], [1.538, 2.664, 2.206], [0.0, 5.329, 2.206], [4.615, 2.664, 2.206], [3.077, 5.329, 2.206], [1.538, 7.993, 2.206], [4.615, 7.993, 2.206], [3.077, 8.882, 2.831], [6.153, 8.882, 2.831], [4.615, 0.888, 2.831], [3.077, 3.553, 2.831], [1.538, 0.888, 2.831], [6.153, 3.553, 2.831], [4.615, 6.217, 2.831], [1.538, 6.217, 2.831], [3.077, 8.881, 4.72], [6.151, 8.895, 4.718], [4.61, 0.883, 4.713], [3.074, 3.549, 4.711], [1.535, 0.884, 4.716], [6.148, 3.55, 4.713], [4.609, 6.222, 4.72], [1.531, 6.22, 4.719], [4.609, 9.771, 5.36], [1.544, 9.77, 5.359], [6.147, 1.772, 5.341], [4.608, 4.442, 5.341], [3.074, 1.773, 5.345], [1.536, 4.442, 5.336], [6.146, 7.122, 5.346], [3.068, 7.106, 5.357], [1.54, 4.441, 7.214], [6.147, 1.768, 7.22], [4.613, 4.443, 7.22], [3.08, 1.784, 7.232], [6.137, 7.123, 7.229], [4.608, 9.769, 7.249], [1.555, 9.767, 7.251], [3.065, 7.097, 7.253], [1.528, 2.666, 7.838], [-0.0, 5.344, 7.829], [4.623, 2.672, 7.862], [0.006, 10.648, 7.864], [3.075, 5.313, 7.882], [3.087, 0.017, 7.898], [4.592, 7.996, 7.896], [1.526, 7.99, 7.893], [0.005, 5.378, 9.678], [1.501, 2.658, 9.719], [4.632, 2.663, 9.753], [0.015, 10.638, 9.734], [3.088, 5.263, 9.8], [4.556, 7.995, 9.807], [3.109, 0.04, 9.83], [1.518, 7.994, 9.813], [3.071, 1.857, 10.368], [6.147, 1.738, 10.405], [4.713, 4.423, 10.408], [1.546, 9.787, 10.411], [1.465, 4.428, 10.412], [3.029, 7.037, 10.418], [6.104, 7.103, 10.447], [4.656, 9.775, 10.474], [6.222, 4.344, 12.491], [2.284, 2.791, 12.448], [2.196, 6.333, 12.593], [5.973, 1.577, 12.719], [5.567, 7.037, 12.742], [1.808, 9.987, 12.78], [5.044, 9.729, 12.81], [3.85, 4.588, 13.065], [3.539, 1.023, 13.451], [3.233, 8.188, 13.685], [0.723, 2.882, 14.681], [0.778, 6.35, 14.741], [0.741, 9.917, 14.936], [5.068, 8.146, 15.439], [4.998, 4.643, 15.3], [5.081, 1.01, 15.412], [1.91, 4.574, 16.169], [2.003, 8.096, 16.126], [1.966, 1.133, 16.141], [3.869, 2.853, 16.66], [3.865, 6.335, 16.737], [3.871, 9.94, 16.766], [0.044, 4.6, 17.698], [0.069, 8.126, 17.76], [0.089, 1.053, 17.748], [2.083, 2.834, 18.518], [2.039, 6.418, 18.499], [2.041, 9.866, 18.471], [5.111, 2.855, 19.024], [5.114, 6.317, 19.115], [5.128, 9.934, 19.124], [3.172, 4.634, 19.827], [3.218, 8.142, 19.861], [3.155, 1.013, 19.766], [0.887, 2.83, 20.828], [0.824, 6.401, 20.812], [0.837, 9.859, 20.792], [5.065, 4.442, 21.509], [5.136, 8.102, 21.452], [5.032, 1.216, 21.378]]}}], "notes_on_the_results": {"notes": ["the search could add or remove atoms at the chemical potentials given, as if from a reservoir, and the interface energy includes what that gained; had the two crystals been their only source, with pure elements left over, the same cells would give 2.03 J/m², or less if those elements reacted in turn"]}, "run_times": ["structure search with the learned potential PET-MAD, 2 runs (189 to 191 atoms): 976 to 1,497 s each on 16 vCPUs (AMD EPYC).", "r²SCAN relaxation in our DFT code, 2 runs (189 to 191 atoms): 367 to 423 s each on 16 vCPUs (Intel Xeon).", "r²SCAN single point in our DFT code (189 atoms): 741 s on 16 vCPUs (Intel Xeon).", "r²SCAN single point in our DFT code (191 atoms): 207 s on 16 vCPUs (AMD EPYC)."]}